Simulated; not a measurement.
{"title": "First ligand exchange, on hydroxylated α-Al₂O₃(0001), with 15.3 bridging OH per nm²: Ti(C₅Me₅)(OMe)₃ binds at O–H and loses OMe as MeOH", "sort": "first ligand exchange", "process": "Steps of this sort occur in a precursor's half-cycle of atomic layer deposition. These molecules and this surface are one of many combinations that were calculated for comparison, and need not be a working process.", "equation": "O–H* + Ti(C₅Me₅)(OMe)₃ → O–Ti(C₅Me₅)(OMe)₂* + MeOH", "notation": "A star marks what is bound to the surface. C₅Me₅ is pentamethylcyclopentadienyl and OMe is methoxo.", "surface": "hydroxylated α-Al₂O₃(0001), with 15.3 bridging OH per nm²", "molecules": ["Ti(C₅Me₅)(OMe)₃, trimethoxo(pentamethylcyclopentadienyl)titanium", "MeOH, methanol"], "series": [{"series": "on several surfaces: Ti(C₅Me₅)(OMe)₃ binds at X–H and loses OMe as MeOH", "what_changes": "the surface", "here": "hydroxylated α-Al₂O₃(0001), with 15.3 bridging OH per nm²"}, {"series": "on hydroxylated α-Al₂O₃(0001), with 15.3 bridging OH per nm²: a precursor of Ti binds at O–H and loses OMe as MeOH", "what_changes": "the rest of the precursor", "here": "Ti(C₅Me₅)(OMe)₃"}], "method": {"slab": "The slab was cut from the bulk crystal, with 4 Al–O₃–Al layers, of which the lowest is held. Each outer Al was replaced by three H. Its back is bare and relaxed. The cell has r²SCAN+rVV10's own lattice constants. For this record DFT relaxed all but the 35 held atoms of the slab's 154 (Al₄₉H₂₁O₈₄), in a periodic cell of 12.58 by 12.58 Å at 120° (1.37 nm²) that is 27.5 Å high. Any DFT that went into making the slab beforehand, as for its lattice constants, was done in our DFT code, another plane-wave PAW code.", "dft": "Plane-wave PAW DFT in VASP 6.6.1, with a cutoff of 500 eV, the Γ point alone, Gaussian smearing of 0.01 eV and a dipole correction. Each gas is one molecule in a box, at the same cutoff. The PAW datasets are VASP's Al, C_GW_new, H_GW, O_GW_new and Ti_sv_GW, whose projectors are applied in real space on slabs. Structures were converged on r²SCAN+rVV10's own forces, to 0.03 eV/Å unless a doubt says otherwise, by our optimiser, in which a learned potential only chooses the next point. Each energy is then a single point from a fresh start, with its total moment held at a whole number. Where a closed shell on a slab had orbitals that polarise easily, or a narrow gap, a start with opposed moments was tried too, and a triplet if that won, if the gap was narrow or, in r²SCAN+rVV10, if one atom had filled and empty levels close together. A molecule with a small gap was tried at other total moments. Other methods began from r²SCAN+rVV10's moments, and on a slab kept an open shell's total. The lowest state is given, and that search can miss a lower one. The values in HSE06-D3(BJ), rev-vdW-DF2 and RPBE are such single points on r²SCAN+rVV10's structures, and not those methods' own minima or saddles. RPBE has no dispersion term, so can put a state that dispersion binds, as it does a large adsorbed molecule, far too high. Short launches in RPBE start each run, seed its spins, and print the charges of r²SCAN+rVV10's orbitals, which they then hold still. Their energies and forces, of which VASP can warn, aren't used.", "search": "Paths were searched with the potential PET-MAD (PET-MAD-S 1.6, learned from r²SCAN without spin), with D3(BJ) added. From 28 choices of reacting atoms it relaxed 202 poses with the bonds half made, tried to climb from 32 of them to saddles, and drove the bonds from 20 other starts, and found 33 paths, repeats included. The choices were of these sorts: at an OH bonded to two Al, with that group's own hydrogen; at an OH bonded to two Al, with the proton of a neighbour, an OH bonded to two Al; at an OH bonded to two Al, with that group's own hydrogen, from a start that also touches an OH bonded to two Al. A second learned potential made 192 further searches for saddles and relaxed 200 poses of the adsorbed gas. The path that is given began as the second potential's proposal. 9 of the lowest paths were then tried in DFT. The record gives one that runs downhill from the gas if there is one, and otherwise the lowest, preferring those without side reactions. Each saddle has a negative curvature in DFT, and was followed down on both sides. A lower path, or another reaction altogether, may exist. Any barrier between the gas and the path's start wasn't searched for in DFT.", "zero_point_terms": "They are harmonic, from the vibrations of 13 atoms at and around the reacting bonds, with all the others held. Each is for r²SCAN+rVV10's own states, and needn't suit a method whose value is between others. None is given for a value whose free molecule isn't wholly among those atoms. DFT's are from central differences of 0.03 Å, which soften the turning of an X–H, so that a free H₂'s or HF's reads up to about 200i cm⁻¹. "}, "known_errors": ["This sort of step missed our check against measurements. Against 4 measured apparent activation energies, of silanes with silica's OH and of water with Al–CH₃, with zero-point terms added, r²SCAN+rVV10 was off by 0.27 eV on average (31% of their mean size), and too low in 2. On the same structures the error was 0.26 eV (30%) in HSE06-D3(BJ), 0.28 eV (33%) in rev-vdW-DF2, 0.48 eV (56%) in RPBE. Of 5 differences over 0.3 eV between those cases, r²SCAN+rVV10 had the right sign in 3, and was off by 0.45 eV (55%) on average. One reference was measured in supercritical CO₂, and one is our slope through two measured rates. No barrier of a metal precursor, or on a nitride, was checked. As a rough test of energies, one molecule's ligand exchanges in r²SCAN+rVV10 released this share of a whole cycle's measured heat, which includes the film's condensation: 72% for Al₂O₃. These checks, and any counts of repeated searches, are from calculations in our DFT code, another code. On our DFT code's structures for 81 cases, VASP's barriers and energies differed from that code's by a mean 0.016 eV in r²SCAN+rVV10 (1.4% of their mean size), by 0.009 eV or less in HSE06-D3(BJ) and RPBE (under 1%), and by 0.031 eV in rev-vdW-DF2 (3%). In the 38 quickest of 64 cases that were repeated whole, r²SCAN+rVV10's values differed by a median 0.013 eV (1%). But three of those searches ended with another path or site, and had values up to fourfold, or 1.5 eV, apart.", "In 97 random steps of this kind, searched with one potential, a second search with twice the tries found a path more than 0.1 eV lower, or one with no barrier, in 16, where barriers averaged 0.9 eV. Three slower ones hadn't ended, and neither search can find a mechanism that wasn't among its routes.", "In our DFT code, a finer k-mesh moved barriers and reaction energies by under 0.01 eV on average (under 1%), and by 0.17 eV at most.", "Energies are electronic ones, extrapolated to no smearing, with no zero-point, thermal or entropy terms and no spin–orbit coupling. They hold for this slab and coverage, and the slab's size wasn't varied for this case."], "doubts": ["Some of these results are doubtful; see the notes after them."], "reacting_bonds": {"site_and_mechanism": "at an OH bonded to two Al, with the proton of a neighbour, an OH bonded to two Al", "bonds_to_form": ["H135–O187", "Ti155–O128"], "bonds_to_break": ["O114–H135"], "bonds_free_to_break_or_stay": ["Ti155–O187"]}, "outcome": "One saddle was found on the path.", "values": [{"quantity": "barrier", "definition": "The energy of the saddle less that of the path's start.", "eV": {"r²SCAN+rVV10": 1.34, "HSE06-D3(BJ)": 1.3, "rev-vdW-DF2": 1.23, "RPBE": 1.72}, "agreement": "The slab's 3 methods with dispersion span 0.11 eV, or 8% of r²SCAN+rVV10's value.", "zero_point_term_to_add_eV": {"r²SCAN+rVV10": -0.08}}, {"quantity": "saddle's energy from the gas", "definition": "The energy of the saddle less that of the reactants apart. It's negative where the saddle lies below the gas's level.", "eV": {"r²SCAN+rVV10": 0.22, "HSE06-D3(BJ)": 0.1, "rev-vdW-DF2": 0.28, "RPBE": 2.33}, "agreement": "The slab's 3 methods with dispersion agree on the sign, and span 0.18 eV, or 82% of r²SCAN+rVV10's value. RPBE, without dispersion, has the same sign as r²SCAN+rVV10."}, {"quantity": "reverse barrier", "definition": "The energy of the saddle less that of the path's end.", "eV": {"r²SCAN+rVV10": 1.0, "HSE06-D3(BJ)": 1.06, "rev-vdW-DF2": 0.94, "RPBE": 0.91}, "agreement": "The slab's 3 methods with dispersion span 0.12 eV, or 12% of r²SCAN+rVV10's value.", "zero_point_term_to_add_eV": {"r²SCAN+rVV10": -0.05}}, {"quantity": "largest rise", "definition": "Each method's own largest rise from one state to a later one, between the reactants and the products, among the states that it calculated. In r²SCAN+rVV10 it's from the path's start to the saddle.", "eV": {"r²SCAN+rVV10": 1.34, "HSE06-D3(BJ)": 1.3, "rev-vdW-DF2": 1.23, "RPBE": 2.33}, "agreement": "The slab's 3 methods with dispersion span 0.11 eV, or 8% of r²SCAN+rVV10's value.", "zero_point_term_to_add_eV": {"r²SCAN+rVV10": -0.08}}, {"quantity": "adsorption energy", "definition": "The energy of the path's start less that of the reactants apart. It's negative where the gas binds, before it reacts. Only places near the reacting sites were searched.", "eV": {"r²SCAN+rVV10": -1.12, "HSE06-D3(BJ)": -1.2, "rev-vdW-DF2": -0.96, "RPBE": 0.61}, "agreement": "The slab's 3 methods with dispersion agree on the sign, and span 0.24 eV, or 21% of r²SCAN+rVV10's value. RPBE, without dispersion, has the opposite sign to r²SCAN+rVV10."}, {"quantity": "reaction energy", "definition": "The energy of the products apart less that of the reactants apart. It's negative where the step releases energy. The surface after was relaxed from this path's end, and may not be in its lowest form.", "eV": {"r²SCAN+rVV10": 0.0, "HSE06-D3(BJ)": -0.23, "rev-vdW-DF2": 0.08, "RPBE": 1.54}, "agreement": "The slab's 3 methods with dispersion disagree on the sign, and span 0.31 eV."}, {"quantity": "reaction energy to the lowest product found", "definition": "The same equation's energy, to the lowest product of a separate search over sites and conformers, which a learned potential proposed and DFT relaxed. No path to that product was calculated. This case's series take this value. Its route or site, before it relaxed: at an OH bonded to two Al, with the proton of a neighbour, an OH bonded to two Al. In it O114 is bonded to Ti155, Al110 and Al100; O124 is bonded to H135, Al110 and Al103; H135 is bonded to O124; Ti155 is bonded to O192, O114, O182, C164, C162, C157, C160 and C158. It's the lower of the two in r²SCAN+rVV10, but in RPBE the product of the plain reaction energy lies lower.", "eV": {"r²SCAN+rVV10": -0.14, "HSE06-D3(BJ)": -0.35, "rev-vdW-DF2": -0.01, "RPBE": 1.62}, "agreement": "The slab's 3 methods with dispersion agree on the sign, and span 0.34 eV, or 243% of r²SCAN+rVV10's value. RPBE, without dispersion, has the opposite sign to r²SCAN+rVV10."}, {"quantity": "reaction energy before anything leaves", "definition": "The energy of the path's end less that of the reactants apart.", "eV": {"r²SCAN+rVV10": -0.78, "HSE06-D3(BJ)": -0.97, "rev-vdW-DF2": -0.66, "RPBE": 1.42}, "agreement": "The slab's 3 methods with dispersion agree on the sign, and span 0.31 eV, or 40% of r²SCAN+rVV10's value. RPBE, without dispersion, has the opposite sign to r²SCAN+rVV10."}, {"quantity": "desorption energy of what leaves", "definition": "The energy of the products apart less that of the path's end. It includes the surface's relaxation afterwards, and no barrier to it was searched for.", "eV": {"r²SCAN+rVV10": 0.79, "HSE06-D3(BJ)": 0.74, "rev-vdW-DF2": 0.74, "RPBE": 0.12}, "agreement": "The slab's 3 methods with dispersion agree on the sign, and span 0.05 eV, or 6% of r²SCAN+rVV10's value. RPBE, without dispersion, has the same sign as r²SCAN+rVV10.", "zero_point_term_to_add_eV": {"r²SCAN+rVV10": -0.04}}], "rate_constants": {"about": "log₁₀ of rates in s⁻¹ over one saddle at one site, by harmonic transition-state theory. Each takes its method's energies, and r²SCAN+rVV10's quantum vibrations of the atoms that the zero-point terms cover, with those under 50 cm⁻¹ raised to that. The spread is that of the methods with dispersion. It isn't the whole error, since tunnelling, other paths, anharmonic motion and the other atoms' entropy are left out. None is given where a barrier is too low for the theory, or from a molecule that the method binds by under 3kT. They haven't been checked against measurements, and aren't rates of growth or etching.", "tables": [{"of": "From the path's start over the saddle. The molecule can desorb instead, so this doesn't rank gases by how readily they react.", "rates": [{"celsius": 100, "log10_per_second": {"r²SCAN+rVV10": -4.3, "HSE06-D3(BJ)": -3.8, "rev-vdW-DF2": -2.9, "RPBE": null}, "spread_in_decades": 1.4}, {"celsius": 200, "log10_per_second": {"r²SCAN+rVV10": -0.8, "HSE06-D3(BJ)": -0.3, "rev-vdW-DF2": 0.3, "RPBE": null}, "spread_in_decades": 1.1}, {"celsius": 300, "log10_per_second": {"r²SCAN+rVV10": 1.6, "HSE06-D3(BJ)": 1.9, "rev-vdW-DF2": 2.5, "RPBE": null}, "spread_in_decades": 0.9}, {"celsius": 400, "log10_per_second": {"r²SCAN+rVV10": 3.2, "HSE06-D3(BJ)": 3.5, "rev-vdW-DF2": 4.0, "RPBE": null}, "spread_in_decades": 0.8}]}, {"of": "Backwards from the path's end over the saddle. The molecule can desorb instead, so this doesn't rank gases by how readily they react.", "rates": [{"celsius": 100, "log10_per_second": {"r²SCAN+rVV10": -1.1, "HSE06-D3(BJ)": -1.9, "rev-vdW-DF2": -0.3, "RPBE": null}, "spread_in_decades": 1.6}, {"celsius": 200, "log10_per_second": {"r²SCAN+rVV10": 1.5, "HSE06-D3(BJ)": 0.9, "rev-vdW-DF2": 2.2, "RPBE": null}, "spread_in_decades": 1.3}, {"celsius": 300, "log10_per_second": {"r²SCAN+rVV10": 3.3, "HSE06-D3(BJ)": 2.7, "rev-vdW-DF2": 3.8, "RPBE": null}, "spread_in_decades": 1.1}, {"celsius": 400, "log10_per_second": {"r²SCAN+rVV10": 4.5, "HSE06-D3(BJ)": 4.0, "rev-vdW-DF2": 5.0, "RPBE": null}, "spread_in_decades": 1.0}]}]}, "notes": ["HSE06-D3(BJ)'s exact exchange is on VASP's coarser grid (PRECFOCK = Fast). "], "states": {"about": "All of these are r²SCAN+rVV10's, unless a key names another method. An atom's number is its place in the cell, and a bonded neighbour is any atom within about 1.3 times the sum of the covalent radii, which at a saddle can be a mere contact. Energies count from the surface before the step, with any arriving gas far away. An imaginary wavenumber is from DFT's curvature along a direction that the optimiser's model gave, so its size is roughly a lower limit. Stiff vibrations are the harmonic ones above 1300 cm⁻¹, of the atoms around the reacting bonds alone. A slab's gap and edges are those of the whole thin slab at its k-points, surface states and underside included, so they aren't the material's own. Where a molecule has no bound empty level, its LUMO is a state of its box. The dipole is the whole cell's, and is positive where its positive end is on top. Bader's charges are from VASP's smooth valence density, in basins that critic2 found, and in tests lay up to 0.23 e from those of our DFT code (about 6% of Si's, and 10% of H's). Bader's charges are left out where their basins were doubtful, and on a slab with covalent bonds between like atoms, where their signs can mislead. Hirshfeld's are on another scale, and are usually several times smaller. ", "in_order": [{"state": "the surface before the step", "is": "a minimum", "lengths_Å": {"O114–H135": 0.96}, "stiff_vibrations_per_cm": [3584, 3805], "bonded_neighbours_Å": {"O114": "H135 0.96, Al110 1.83, Al100 1.94", "O128": "H151 0.97, Al109 1.82, Al100 1.92", "H135": "O114 0.96"}, "bader_charges_e": {"O114": -1.45, "O128": -1.52, "H135": 0.61}, "hirshfeld_charges_e": {"O114": -0.26, "O128": -0.3, "H135": 0.15}, "gap_eV": {"r²SCAN+rVV10": 4.96, "HSE06-D3(BJ)": 5.6}, "band_edges_from_the_vacuum_eV": {"r²SCAN+rVV10": {"highest_filled": -5.57, "lowest_empty": -0.6}, "HSE06-D3(BJ)": {"highest_filled": -6.36, "lowest_empty": -0.76}}, "dipole_e_Å": 0.85}, {"state": "the arriving gas", "is": "a molecule of TiC₁₃H₂₄O₃", "lengths_Å": {"Ti155–O187": 1.81}, "stiff_vibrations_per_cm": [1461, 1474, 1481, 2967, 3028, 3036], "bonded_neighbours_Å": {"Ti155": "O187 1.81, O182 1.83, O192 1.85, C162 2.36, C160 2.38, C164 2.39, C158 2.39, C157 2.41", "O187": "C186 1.39, Ti155 1.81"}, "bader_charges_e": {"Ti155": 2.1, "O187": -1.17}, "hirshfeld_charges_e": {"O187": -0.32}, "homo_lumo_gap_eV": {"r²SCAN+rVV10": 3.83, "HSE06-D3(BJ)": 4.85}}, {"state": "the path's start", "is": "a minimum", "energy_eV": -1.12, "lengths_Å": {"H135–O187": 2.2, "Ti155–O128": 3.74, "O114–H135": 0.97, "Ti155–O187": 1.83}, "stiff_vibrations_per_cm": [1449, 1470, 1484, 2972, 3042, 3079, 3688, 3711], "bonded_neighbours_Å": {"O114": "H135 0.97, Al110 1.82, Al100 1.93", "O128": "H151 0.97, Al109 1.81, Al100 1.93", "H135": "O114 0.97", "Ti155": "O187 1.83, O192 1.85, O182 1.87, C162 2.36, C164 2.38, C157 2.40, C160 2.41, C158 2.43", "O187": "C186 1.42, Ti155 1.83"}, "hirshfeld_charges_e": {"O114": -0.27, "O128": -0.28, "H135": 0.12, "O187": -0.29}, "gap_eV": {"r²SCAN+rVV10": 3.45, "HSE06-D3(BJ)": 4.47}, "dipole_e_Å": 0.97}, {"state": "the saddle", "is": "a saddle", "energy_eV": 0.22, "lengths_Å": {"H135–O187": 1.02, "Ti155–O128": 1.93, "O114–H135": 1.48, "Ti155–O187": 2.96}, "angles_deg": {"O114–H135–O187": 170, "Ti155–O187–H135": 92, "O187–Ti155–O128": 76}, "bonded_neighbours_Å": {"O114": "Al110 1.79, Al100 1.80", "O128": "H151 1.06, Ti155 1.93, Al109 2.04", "H135": "O187 1.02", "Ti155": "O192 1.78, O182 1.88, O128 1.93, C157 2.38, C158 2.40, C164 2.47, C160 2.50, C162 2.55", "O187": "H135 1.02, C186 1.42"}, "hirshfeld_charges_e": {"O114": -0.33, "O128": -0.32, "H135": 0.09, "O187": -0.21}, "gap_eV": {"r²SCAN+rVV10": 2.66, "HSE06-D3(BJ)": 3.69}, "dipole_e_Å": 0.89, "other_bonds_since_the_reactants": "Al100–O128 parted"}, {"state": "the path's end", "is": "a minimum", "energy_eV": -0.78, "lengths_Å": {"H135–O187": 1.0, "Ti155–O128": 1.79, "O114–H135": 3.32, "Ti155–O187": 5.72}, "bonded_neighbours_Å": {"O114": "H151 0.97, Al110 1.82, Al100 1.89", "O128": "Ti155 1.79, Al109 1.87", "H135": "O187 1.00", "Ti155": "O128 1.79, O192 1.83, O182 1.86, C164 2.44, C157 2.46, C158 2.47, C162 2.48, C160 2.48", "O187": "H135 1.00, C186 1.42"}, "hirshfeld_charges_e": {"O114": -0.27, "O128": -0.39, "H135": 0.11, "O187": -0.2}, "gap_eV": {"r²SCAN+rVV10": 3.23, "HSE06-D3(BJ)": 4.25}, "dipole_e_Å": 0.98, "other_bonds_since_the_reactants": "O114–H151 formed, and Al100–O128 and O128–H151 parted"}, {"state": "the surface after the step", "is": "a minimum", "lengths_Å": {"Ti155–O128": 1.79}, "stiff_vibrations_per_cm": [3508], "bonded_neighbours_Å": {"O114": "H151 0.98, Al110 1.82, Al100 1.88", "O128": "Ti155 1.79, Al109 1.87", "Ti155": "O128 1.79, O192 1.83, O182 1.86, C164 2.45, C157 2.47, C158 2.47, C160 2.48, C162 2.48"}, "hirshfeld_charges_e": {"O114": -0.27, "O128": -0.39}, "gap_eV": {"r²SCAN+rVV10": 3.26, "HSE06-D3(BJ)": 4.28}, "band_edges_from_the_vacuum_eV": {"r²SCAN+rVV10": {"highest_filled": -4.9, "lowest_empty": -1.63}, "HSE06-D3(BJ)": {"highest_filled": -5.38, "lowest_empty": -1.1}}, "dipole_e_Å": 1.04, "other_bonds_since_the_reactants": "O114–H151 formed, and Al100–O128 and O128–H151 parted"}, {"state": "the leaving gas", "is": "a molecule of CH₄O", "lengths_Å": {"H135–O187": 0.96}, "stiff_vibrations_per_cm": [1370, 1465, 1487, 1501, 2984, 3039, 3112, 3804], "bonded_neighbours_Å": {"H135": "O187 0.96", "O187": "H135 0.96, C186 1.42"}, "bader_charges_e": {"H135": 0.61, "O187": -1.17}, "hirshfeld_charges_e": {"H135": 0.16, "O187": -0.24}, "homo_lumo_gap_eV": {"r²SCAN+rVV10": 6.38, "HSE06-D3(BJ)": 7.06}}]}, "structures": {"about": "Positions in Å of the reacting groups and the atoms that hold them, with the vacuum along +z. The slab is periodic in its plane, so two bonded atoms may be printed a cell apart. The minima and saddles are r²SCAN+rVV10's.", "the path's start": "Al100 1.80 5.17 11.39; Al109 3.56 3.08 11.70; Al110 2.70 7.78 11.74; O114 1.61 6.63 12.65; O128 3.15 4.57 12.64; H135 2.07 6.34 13.45; H151 3.98 5.06 12.68; Ti155 4.13 4.86 16.23; C156 3.74 5.38 19.59; C157 3.34 4.49 18.46; C158 4.04 3.30 18.09; C159 5.26 2.80 18.79; C160 3.35 2.71 17.00; C161 3.66 1.44 16.29; C162 2.22 3.54 16.70; C163 1.24 3.26 15.62; C164 2.21 4.63 17.62; C165 1.17 5.69 17.70; H166 3.52 4.90 20.56; H167 3.21 6.33 19.56; H168 4.81 5.60 19.55; H169 6.05 3.56 18.81; H170 5.67 1.91 18.31; H171 5.03 2.55 19.83; H172 4.06 1.60 15.28; H173 2.75 0.84 16.18; H174 4.38 0.83 16.83; H175 0.69 2.33 15.82; H176 0.49 4.06 15.55; H177 1.70 3.15 14.64; H178 0.38 5.41 18.40; H179 0.71 5.88 16.73; H180 1.59 6.64 18.06; C181 6.46 3.21 15.62; O182 5.33 3.93 15.13; H183 6.16 2.21 15.96; H184 6.92 3.74 16.46; H185 7.18 3.10 14.80; C186 2.99 7.53 15.54; O187 3.30 6.17 15.27; H188 1.91 7.67 15.57; H189 3.39 8.15 14.73; H190 3.43 7.84 16.50; C191 6.24 6.67 16.33; O192 5.37 5.88 17.13; H193 6.57 7.54 16.91; H194 5.77 7.02 15.41; H195 7.13 6.08 16.05", "the saddle": "Al100 1.66 5.24 11.20; Al109 3.59 3.15 11.81; Al110 2.74 7.68 11.76; O114 1.87 6.35 12.59; O128 3.30 4.42 13.37; H135 1.50 6.37 14.02; H151 2.79 5.31 13.13; Ti155 3.75 4.49 15.25; C156 1.88 5.46 17.96; C157 2.47 4.29 17.26; C158 3.77 3.75 17.54; C159 4.74 4.36 18.49; C160 3.90 2.54 16.81; C161 5.02 1.56 16.83; C162 2.69 2.32 16.09; C163 2.32 1.02 15.47; C164 1.82 3.41 16.35; C165 0.40 3.50 15.90; H166 1.57 5.17 18.98; H167 1.00 5.83 17.43; H168 2.60 6.28 18.06; H169 5.10 5.34 18.15; H170 5.62 3.72 18.63; H171 4.28 4.51 19.47; H172 5.55 1.53 15.87; H173 4.64 0.55 17.01; H174 5.75 1.78 17.61; H175 3.12 0.57 14.87; H176 2.09 0.29 16.26; H177 1.41 1.12 14.86; H178 -0.27 3.08 16.66; H179 0.24 2.94 14.98; H180 0.11 4.54 15.73; C181 6.71 4.12 15.68; O182 5.51 3.92 14.95; H183 6.74 3.49 16.58; H184 6.80 5.17 15.99; H185 7.55 3.85 15.03; C186 1.53 7.62 15.52; O187 1.41 6.29 15.04; H188 0.56 7.98 15.90; H189 1.88 8.29 14.73; H190 2.24 7.66 16.34; C191 5.04 7.29 15.64; O192 4.23 6.15 15.67; H193 4.42 8.16 15.41; H194 5.80 7.21 14.85; H195 5.53 7.43 16.61", "the path's end": "Al100 1.72 5.21 11.33; Al109 3.57 3.12 11.78; Al110 2.72 7.76 11.71; O114 1.65 6.60 12.61; O128 3.19 4.38 13.11; H135 1.75 9.53 14.16; H151 2.07 6.46 13.47; Ti155 3.46 4.55 14.87; C156 1.40 5.87 17.34; C157 2.08 4.62 16.91; C158 3.36 4.16 17.31; C159 4.30 4.90 18.21; C160 3.58 2.89 16.70; C161 4.73 1.96 16.90; C162 2.43 2.57 15.93; C163 2.11 1.19 15.46; C164 1.51 3.65 16.04; C165 0.09 3.64 15.59; H166 0.46 5.64 17.86; H167 1.15 6.52 16.50; H168 2.02 6.45 18.03; H169 4.82 5.73 17.71; H170 5.06 4.24 18.63; H171 3.75 5.34 19.06; H172 5.35 1.84 16.00; H173 4.37 0.96 17.16; H174 5.39 2.29 17.71; H175 2.96 0.68 15.00; H176 1.82 0.57 16.33; H177 1.26 1.19 14.77; H178 -0.56 3.32 16.41; H179 -0.06 2.95 14.76; H180 -0.26 4.64 15.28; C181 6.50 4.49 15.71; O182 5.31 4.46 14.96; H183 6.39 3.99 16.68; H184 6.81 5.53 15.88; H185 7.29 3.98 15.14; C186 1.89 10.76 15.71; O187 1.19 9.81 14.94; H188 1.33 10.93 16.63; H189 1.99 11.73 15.19; H190 2.90 10.42 15.98; C191 3.79 7.49 15.49; O192 3.13 6.35 14.99; H193 3.54 8.35 14.87; H194 4.88 7.35 15.45; H195 3.49 7.68 16.53"}, "notes_on_the_results": {"doubts": ["By the path's end, O128–H151 parted too. The equation doesn't show that, and the energies include it."]}, "run_times": ["search for the step's paths with the learned potential PET-MAD and D3(BJ) (195 atoms): 8,385 s on 16 vCPUs (AMD EPYC).", "first guesses at the step's saddles with the learned potential PET-MAD and D3(BJ) (195 atoms): 1,189 s on 16 vCPUs (AMD EPYC).", "searches for saddles and their ends with a learned potential, and not DFT, 3 runs (195 atoms): 37 to 319 s each on one shared H100.", "turning groups about their bonds, with no energies: 3 s on 4 vCPUs (AMD EPYC).", "relaxations with a learned potential, and not DFT, 2 runs (189 to 195 atoms): 46 to 70 s each on one shared H100.", "checks of the proposed structures with the learned potential PET-MAD and D3(BJ), 2 runs (195 atoms): 111 to 1,038 s each on 8 vCPUs (AMD EPYC, Intel Xeon).", "r²SCAN+rVV10 relaxation in VASP, with the learned potential PET-MAD choosing the steps, 13 runs (154 to 195 atoms): 552 to 1,527 s each on 32 vCPUs (AMD EPYC, Intel Xeon).", "r²SCAN+rVV10 single point in VASP, after a rough start in RPBE, 16 runs (154 to 195 atoms): 422 to 1,754 s each on 32 vCPUs (AMD EPYC, Intel Xeon).", "r²SCAN+rVV10 relaxation of a molecule in VASP, with the learned potential PET-MAD choosing the steps, 3 runs (6 to 41 atoms): 65 to 4,929 s each on 8 vCPUs (AMD EPYC, Intel Xeon).", "r²SCAN+rVV10 single point of a molecule in VASP, after a rough start in RPBE, 3 runs (6 to 41 atoms): 89 to 1,709 s each on 8 vCPUs (AMD EPYC, Intel Xeon).", "r²SCAN+rVV10 search for saddles and their ends in VASP, with the learned potential PET-MAD choosing the steps (195 atoms): 31,053 s on 32 vCPUs (AMD EPYC).", "search for the lowest product with the learned potential PET-MAD and D3(BJ) (195 atoms): 1,649 s on 16 vCPUs (AMD EPYC).", "relaxations with the learned potential PET-MAD and D3(BJ) (189 atoms): 430 s on 16 vCPUs (Intel Xeon).", "rev-vdW-DF2 single point in VASP, after a rough start in RPBE, 6 runs (154 to 195 atoms): 317 to 1,293 s each on 16 vCPUs (AMD EPYC).", "RPBE single point in VASP, after a rough start in RPBE, 6 runs (154 to 195 atoms): 256 to 1,034 s each on 16 vCPUs (AMD EPYC).", "HSE06-D3(BJ) single point in VASP, after a rough start in RPBE, 6 runs (154 to 195 atoms): 426 to 31,335 s each on 32 vCPUs (AMD EPYC, Intel Xeon).", "rev-vdW-DF2 single point of a molecule in VASP, after a rough start in RPBE, 2 runs (6 to 41 atoms): 35 to 2,343 s each on 8 vCPUs (AMD EPYC, Intel Xeon).", "RPBE single point of a molecule in VASP, after a rough start in RPBE, 2 runs (6 to 41 atoms): 19 to 710 s each on 8 vCPUs (AMD EPYC).", "HSE06-D3(BJ) single point of a molecule in VASP, after a rough start in RPBE, 2 runs (6 to 41 atoms): 33 to 306 s each on 8 vCPUs (AMD EPYC).", "r²SCAN+rVV10 force constants by finite differences in VASP, 5 runs (154 to 195 atoms): 3,928 to 29,189 s each on 32 vCPUs (AMD EPYC).", "r²SCAN+rVV10 force constants by finite differences in VASP, 2 runs (6 to 41 atoms): 1,014 to 5,854 s each on 8 vCPUs (AMD EPYC)."]}